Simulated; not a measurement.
{"material": "amorphous Mg₀.₇Dy₀.₃O₁.₁₅ on GaN", "family": "amorphous insulators on GaN and silicon carbide", "design": {"channel": "GaN", "host": "Mg", "guest": "Dy", "share": 0.3, "nitrogen": 0}, "what": "one cell of amorphous Mg₀.₇Dy₀.₃O₁.₁₅", "formula": "Dy16Mg38O62", "method": "Quenched from the melt with the learned potential PET-MAD, which also gave the vibrations, and relaxed with its cell in r²SCAN (our DFT code). The gap with vibrations is from one snapshot, so its difference from the gap at rest is noisy. A gap is at Γ. It passes over one filled level for every 20 anions, and up to as many empty ones that are spread over fewer than ten atoms. The optical permittivity is from r²SCAN in VASP.", "check_against_measurements": {"summary": "Barriers for holes were compared with 18 photoemission values from three groups, mostly of simple oxides on GaN. A change of insulator within one group's values was 0.63 eV off, against 1.03 eV for predicting no change, but among the metal oxides alone it was hardly better than predicting no change. Barriers for electrons failed the same check (1.6 eV off, no better than no change), and oxynitrides, the interface's own dipole and the other properties are unchecked.", "properties": {"barrier for holes": {"bar": "missed, with an error in a change of 0.63 eV, where 0.5 was allowed and predicting no change gives 1.03", "least_change_taken_as_resolved": "0.65 eV"}}, "failed": {"barrier for electrons": "an error in a change of 1.63 eV, against a bar of 0.50 and 1.60 for predicting no change"}}, "known_limit": "Against 12 measured cases on GaN and SiC, ten of this method's conduction edges were within about 0.8 eV, as often high as low. MgO's was about 3 eV too low, and that of an oxide of Al and Ti 1.5 eV too high. So a change in the barrier for electrons between insulators was no better than predicting none. Where our DFT code holds a lanthanide's 4f shell in the core, it uses pslibrary's PAW files with an added f projector. That projector was set by agreement with VASP, so a repeat in VASP isn't wholly independent.", "caveats": ["The learned potential treated Dy as Y. DFT has Dy with its 4f shell in the core, so the edges leave out any 4f levels.", "By our own rule, a cell is partly crystallised if its cations' strongest Bragg peak is over half a perfect crystal's. Glassy ones have 0.15 to 0.4 of it, and some lie between.", "The hybrid's gaps of these glasses can miss those of real films by about 2 eV either way. Silica's is 9.9 eV against a measured 8.9 (Afanas'ev and Stesmans, 2000), and MgO's barriers on GaN are 2.3 eV for holes and 0.1 for electrons, against a measured 1.2 and 2.8 (Supardan and colleagues, 2019)."], "quench_ps": 14.1, "partly_crystallised": false, "density_g_cm3": 5.179, "optical_permittivity_zz": 3.287, "gap_ev": {"r2scan": 3.878, "hse06": 4.826, "dielectric_dependent_pbe0": 6.064, "dielectric_dependent_pbe0_with_vibrations": 5.892}, "cations": {"Dy": {"anions_around": 6.188, "median_bond_angstrom": 2.298}, "Mg": {"anions_around": 4.579, "median_bond_angstrom": 2.019}}, "largest_force_left_ev_angstrom": 0.029, "structure_from_learned_potential": {"lattice_angstrom": [[11.342, 0.0, 0.0], [0.0, 11.342, 0.0], [0.0, 0.0, 11.342]], "sites_fractional": [["O", 0.9977, 0.4124, 0.4944], ["Mg", 0.0667, 0.5145, 0.1255], ["O", 0.9287, 0.4075, 0.1221], ["Dy", 0.5693, 0.2795, 0.0261], ["Dy", 0.2703, 0.3513, 0.2844], ["O", 0.4779, 0.1089, 0.7337], ["Mg", 0.9854, 0.1235, 0.3697], ["Dy", 0.1352, 0.5284, 0.8039], ["Dy", 0.6394, 0.7584, 0.6727], ["O", 0.4335, 0.3692, 0.9186], ["O", 0.1314, 0.9151, 0.2338], ["Mg", 0.3054, 0.587, 0.0456], ["O", 0.0663, 0.6177, 0.6296], ["O", 0.5465, 0.8157, 0.1131], ["Mg", 0.2833, 0.3267, 0.0068], ["O", 0.3588, 0.5009, 0.1961], ["O", 0.3523, 0.0237, 0.188], ["Mg", 0.8394, 0.2613, 0.509], ["O", 0.7988, 0.0988, 0.085], ["O", 0.8657, 0.2492, 0.3454], ["O", 0.2013, 0.2511, 0.1333], ["Mg", 0.3071, 0.8773, 0.2775], ["O", 0.7715, 0.3905, 0.5974], ["Dy", 0.6572, 0.9656, 0.1072], ["O", 0.2277, 0.1212, 0.645], ["O", 0.2598, 0.6144, 0.4511], ["Dy", 0.6966, 0.5351, 0.475], ["Dy", 0.9445, 0.9735, 0.1431], ["O", 0.6267, 0.6039, 0.8075], ["Mg", 0.5282, 0.44, 0.2337], ["Mg", 0.5765, 0.0131, 0.8447], ["Dy", 0.3991, 0.537, 0.5603], ["Mg", 0.8767, 0.4086, 0.9448], ["O", 0.9792, 0.0208, 0.7757], ["O", 0.0189, 0.7073, 0.3921], ["Mg", 0.8099, 0.6022, 0.807], ["O", 0.4479, 0.1364, 0.4479], ["O", 0.1506, 0.3285, 0.7386], ["O", 0.1785, 0.7011, 0.8858], ["Mg", 0.9413, 0.403, 0.3162], ["Mg", 0.4687, 0.5296, 0.837], ["O", 0.0304, 0.8855, 0.9998], ["Mg", 0.7653, 0.488, 0.1496], ["O", 0.9723, 0.1476, 0.557], ["Mg", 0.2898, 0.0725, 0.4808], ["O", 0.712, 0.1436, 0.5636], ["Mg", 0.5765, 0.7244, 0.2573], ["Mg", 0.8468, 0.0604, 0.653], ["Mg", 0.4712, 0.303, 0.4796], ["O", 0.1825, 0.4706, 0.9973], ["O", 0.2022, 0.897, 0.737], ["O", 0.9385, 0.484, 0.8021], ["Mg", 0.1301, 0.7908, 0.1028], ["Mg", 0.073, 0.8403, 0.8421], ["O", 0.8019, 0.5819, 0.9885], ["O", 0.557, 0.6499, 0.5372], ["O", 0.656, 0.8558, 0.8634], ["O", 0.0184, 0.1321, 0.2], ["O", 0.6743, 0.3415, 0.1694], ["Mg", 0.8178, 0.9108, 0.8124], ["Mg", 0.3219, 0.6387, 0.2909], ["O", 0.2831, 0.7355, 0.1447], ["Mg", 0.0572, 0.874, 0.3869], ["O", 0.431, 0.7631, 0.3322], ["O", 0.5084, 0.3493, 0.6443], ["O", 0.7224, 0.3141, 0.902], ["Mg", 0.4764, 0.1189, 0.2749], ["Mg", 0.3705, 0.0617, 0.0167], ["O", 0.5448, 0.0908, 0.0017], ["Dy", 0.3528, 0.2914, 0.7453], ["Mg", 0.1863, 0.0928, 0.2195], ["Mg", 0.4437, 0.8027, 0.4964], ["O", 0.3032, 0.3573, 0.4913], ["O", 0.9063, 0.9575, 0.3434], ["O", 0.2776, 0.1652, 0.9013], ["Mg", 0.3234, 0.7723, 0.8165], ["O", 0.8191, 0.5292, 0.317], ["O", 0.7419, 0.0824, 0.8009], ["Dy", 0.7279, 0.9405, 0.4323], ["Mg", 0.3986, 0.8087, 0.0387], ["Mg", 0.0275, 0.2664, 0.1038], ["Mg", 0.8159, 0.1666, 0.9303], ["O", 0.1702, 0.1616, 0.3868], ["O", 0.908, 0.7604, 0.8203], ["O", 0.7963, 0.8904, 0.6275], ["Mg", 0.9243, 0.7585, 0.6222], ["O", 0.9674, 0.2478, 0.9425], ["O", 0.0385, 0.8733, 0.5571], ["O", 0.3293, 0.4942, 0.7372], ["O", 0.8027, 0.8273, 0.1063], ["O", 0.6437, 0.0569, 0.2783], ["O", 0.5344, 0.4434, 0.4077], ["O", 0.3797, 0.9218, 0.909], ["Dy", 0.6311, 0.6857, 0.9902], ["Dy", 0.8756, 0.7076, 0.2741], ["Dy", 0.6698, 0.277, 0.7146], ["Mg", 0.0928, 0.5587, 0.4401], ["O", 0.4266, 0.6622, 0.9429], ["O", 0.3756, 0.7343, 0.6527], ["O", 0.0076, 0.6727, 0.1274], ["O", 0.6143, 0.582, 0.1634], ["O", 0.8014, 0.6334, 0.6227], ["O", 0.5666, 0.9079, 0.5512], ["O", 0.7103, 0.7678, 0.3596], ["Dy", 0.1296, 0.2813, 0.5474], ["Dy", 0.1958, 0.7613, 0.5784], ["O", 0.1085, 0.46, 0.2866], ["Mg", 0.922, 0.4941, 0.629], ["Dy", 0.0932, 0.1714, 0.8329], ["Mg", 0.0907, 0.0052, 0.6396], ["Mg", 0.3223, 0.0216, 0.7708], ["Mg", 0.754, 0.1986, 0.229], ["Mg", 0.546, 0.0734, 0.5771], ["Mg", 0.9104, 0.7316, 0.9981], ["O", 0.4464, 0.2746, 0.1982], ["O", 0.2753, 0.9017, 0.4546]]}, "structure_after_r2scan": {"lattice_angstrom": [[11.421, -0.02, 0.002], [-0.02, 11.244, 0.234], [0.002, 0.234, 11.278]], "sites_fractional": [["O", 0.9915, 0.4106, 0.5008], ["Mg", 0.0634, 0.5251, 0.1291], ["O", 0.9284, 0.4137, 0.1249], ["Dy", 0.5751, 0.2696, 0.0244], ["Dy", 0.2544, 0.3537, 0.3015], ["O", 0.4907, 0.1088, 0.7316], ["Mg", 0.9887, 0.1284, 0.3689], ["Dy", 0.1297, 0.5202, 0.8071], ["Dy", 0.6431, 0.7519, 0.6625], ["O", 0.4368, 0.3678, 0.9237], ["O", 0.1334, 0.9155, 0.2403], ["Mg", 0.2801, 0.6072, 0.0239], ["O", 0.0687, 0.6182, 0.6298], ["O", 0.5519, 0.8144, 0.1004], ["Mg", 0.3157, 0.3616, 0.0562], ["O", 0.3449, 0.4956, 0.1849], ["O", 0.3536, 0.0279, 0.1904], ["Mg", 0.8416, 0.2584, 0.5119], ["O", 0.7969, 0.0988, 0.0916], ["O", 0.8661, 0.2526, 0.347], ["O", 0.2038, 0.262, 0.1419], ["Mg", 0.3072, 0.8796, 0.2803], ["O", 0.767, 0.3787, 0.6031], ["Dy", 0.6666, 0.9565, 0.1376], ["O", 0.2318, 0.1189, 0.6431], ["O", 0.2535, 0.6199, 0.447], ["Dy", 0.6874, 0.515, 0.4784], ["Dy", 0.9523, 0.9851, 0.1333], ["O", 0.6246, 0.5955, 0.8021], ["Mg", 0.5218, 0.4356, 0.2266], ["Mg", 0.5751, 0.9959, 0.8531], ["Dy", 0.3946, 0.5389, 0.5615], ["Mg", 0.8721, 0.3988, 0.9472], ["O", 0.9822, 0.0108, 0.773], ["O", 0.9849, 0.7087, 0.4082], ["Mg", 0.8106, 0.6013, 0.8068], ["O", 0.4442, 0.1424, 0.4474], ["O", 0.1463, 0.3147, 0.7541], ["O", 0.1823, 0.6997, 0.8926], ["Mg", 0.9367, 0.41, 0.3199], ["Mg", 0.4659, 0.5259, 0.8341], ["O", 0.0797, 0.9435, 0.9909], ["Mg", 0.7595, 0.488, 0.151], ["O", 0.9733, 0.143, 0.5547], ["Mg", 0.2898, 0.074, 0.4815], ["O", 0.7131, 0.1355, 0.5614], ["Mg", 0.5692, 0.7202, 0.2509], ["Mg", 0.8501, 0.0553, 0.6544], ["Mg", 0.4591, 0.3041, 0.4915], ["O", 0.1735, 0.4724, 0.0021], ["O", 0.21, 0.893, 0.7356], ["O", 0.9356, 0.481, 0.8058], ["Mg", 0.1342, 0.811, 0.0998], ["Mg", 0.0766, 0.8439, 0.8446], ["O", 0.7948, 0.5774, 0.9898], ["O", 0.5605, 0.6458, 0.5234], ["O", 0.6568, 0.8386, 0.8447], ["O", 0.0219, 0.1391, 0.1999], ["O", 0.6729, 0.3403, 0.1664], ["Mg", 0.818, 0.8988, 0.8094], ["Mg", 0.3168, 0.6347, 0.2815], ["O", 0.2803, 0.7409, 0.1379], ["Mg", 0.0449, 0.8718, 0.3823], ["O", 0.4265, 0.7569, 0.3245], ["O", 0.5026, 0.3568, 0.6499], ["O", 0.7235, 0.3049, 0.8966], ["Mg", 0.4748, 0.1289, 0.2741], ["Mg", 0.3811, 0.0563, 0.0161], ["O", 0.5546, 0.0783, 0.0096], ["Dy", 0.3453, 0.292, 0.7616], ["Mg", 0.1896, 0.0982, 0.2188], ["Mg", 0.4481, 0.8027, 0.4868], ["O", 0.2944, 0.3618, 0.5026], ["O", 0.904, 0.9616, 0.3338], ["O", 0.2883, 0.1445, 0.8953], ["Mg", 0.3296, 0.7709, 0.814], ["O", 0.8078, 0.5341, 0.3186], ["O", 0.7465, 0.0711, 0.8027], ["Dy", 0.7311, 0.9573, 0.4332], ["Mg", 0.4035, 0.8061, 0.0359], ["Mg", 0.0368, 0.2793, 0.1024], ["Mg", 0.8152, 0.1582, 0.9302], ["O", 0.1714, 0.1689, 0.3887], ["O", 0.9164, 0.7578, 0.8349], ["O", 0.8046, 0.8839, 0.6193], ["Mg", 0.9308, 0.7511, 0.5895], ["O", 0.9674, 0.2371, 0.9499], ["O", 0.0511, 0.8779, 0.5497], ["O", 0.3204, 0.4945, 0.741], ["O", 0.8169, 0.8361, 0.092], ["O", 0.6413, 0.0739, 0.2882], ["O", 0.5244, 0.4375, 0.4025], ["O", 0.3976, 0.9181, 0.9008], ["Dy", 0.6235, 0.682, 0.9792], ["Dy", 0.8603, 0.7172, 0.2693], ["Dy", 0.6582, 0.259, 0.717], ["Mg", 0.0853, 0.5646, 0.4495], ["O", 0.4248, 0.6599, 0.9383], ["O", 0.3847, 0.728, 0.6507], ["O", 0.0099, 0.69, 0.1299], ["O", 0.6091, 0.5803, 0.1623], ["O", 0.8017, 0.6286, 0.6199], ["O", 0.5715, 0.9044, 0.5423], ["O", 0.6991, 0.8115, 0.3156], ["Dy", 0.1256, 0.2783, 0.5644], ["Dy", 0.205, 0.7664, 0.5808], ["O", 0.1028, 0.4706, 0.2936], ["Mg", 0.9143, 0.4875, 0.6332], ["Dy", 0.0977, 0.1388, 0.8648], ["Mg", 0.0925, 0.0072, 0.639], ["Mg", 0.3287, 0.0221, 0.769], ["Mg", 0.758, 0.2021, 0.2297], ["Mg", 0.545, 0.0679, 0.5724], ["Mg", 0.9003, 0.716, 0.0015], ["O", 0.4421, 0.2792, 0.1794], ["O", 0.2941, 0.9033, 0.4573]]}, "run_times": ["r²SCAN and HSE06 on the channel's crystal in our DFT code (4 atoms): 11 s on 16 vCPUs (Intel Xeon).", "melt, quench and vibrations of the glass with PET-MAD, 6 runs (116 atoms): 1,177 to 2,089 s each on 4 vCPUs (AMD EPYC, Intel Xeon).", "r²SCAN relaxation of the glass in our DFT code, 6 runs (116 atoms): 128 to 431 s each on 16 vCPUs (Intel Xeon).", "levels of the glass in our DFT code, once with HSE06 and twice with dielectric-dependent PBE0, 6 runs (116 atoms): 389 to 667 s each on 16 vCPUs (Intel Xeon).", "melt and quench of the insulator on the channel with PET-MAD, 10 runs (306 atoms): 563 to 1,778 s each on 16 vCPUs (AMD EPYC, Intel Xeon).", "r²SCAN relaxation of the stack in our DFT code, 10 runs (396 atoms): 446 to 1,351 s each on 16 vCPUs (Intel Xeon)."]}